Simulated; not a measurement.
{"step": "SiCl2I* → SiCl2* + I*", "face": "tetragonal WSi₂(112)", "about": "Part of a network of reactions for the thermal atomic layer deposition of WSi2 on itself. The slab was cut from the crystal at rev-vdW-DF2's lattice (a = 3.226, c = 7.858 Å), and is 8.4 Å thick, with its lowest 57% of atoms held and Si outermost. In rev-vdW-DF2 it had the lowest surface energy of 19 endings of 9 low-index faces that aren't polar, each in its smallest cell, at chemical potentials midway between those of the film's equilibria with its two neighbouring solids. In rev-vdW-DF2's tests of this slab with Cl, CO and an adatom, a finer k-mesh than the energies' moved an energy of adsorption by up to 0.005 eV (0.3%), a wider cell (where the site was the same) by 0.04 eV (2.4%), and more held layers by 0.09 eV (5.5%), where the percentages are of those energies' mean size. Its outer atoms shift off their symmetric places, in patterns that lie within 0.02 eV a cell of one another. The film is taken to be this form of the crystal, though it may grow in another, or be amorphous.", "method": "Plane-wave PAW DFT in our DFT code. rev-vdW-DF2 made the structures and vibrations, from starts that learned potentials proposed, and r²SCAN+rVV10, optB88-vdW and RPBE are single points on those structures. optB88-vdW is close kin to rev-vdW-DF2, so their agreement shows little, and RPBE has no dispersion, so it binds large fragments too weakly. A star marks what is adsorbed. Each fragment is alone in its cell on a clean face, where a film that grows is crowded and rough. Energies are electronic, with no zero-point energy unless they say so. The slab is W24Si60, with its lowest 48 atoms held, in a cell of 1.24 nm² by 25 Å, with a dipole correction. Its k-mesh is 2×2 shifted for structures and 3×3 for energies, which are extrapolated from a Gaussian smearing of 0.2 eV. Each energy had a search for lower electronic states. rev-vdW-DF2's also tested for a magnet, and the other methods have spin only where it found one. Wavenumbers are with the slab held still, so by the reduced mass the stretch of a bond to one of its atoms is too low, by up to about half where that atom is much the lighter. Reactants and products are each at their lowest found, and apart, from runs that aren't among those timed here. Atoms count as bonded within 1.22 times the sum of their covalent radii plus 0.1 Å, and hollows of different stacking aren't told apart.", "search": "The learned potential PET-MAD began 18 scans and 40 guesses with the bonds half made, and refined the lowest, which it also tried at 24 other places. Another learned potential climbed from 32 copies of the lowest tops. DFT tried 2 of the lowest paths, and a lower one may exist. Moves between sites and conformers are taken to be faster than the step. One calculator jumped between all these structures, which is the likely cause of any warning on its trajectory's energy.", "known_errors": ["Against 15 barriers of small molecules on Ru, Rh, Ir and NiAl, derived from measurements (three are those of functionals that match molecular beams, one of them RPBE), the mean absolute error was 0.41 eV (46% of the mean size) in rev-vdW-DF2, 0.50 (55%) in r²SCAN+rVV10, 0.35 (39%) in optB88-vdW and 0.16 (18%) in RPBE. On average rev-vdW-DF2 put the 7 from the gas 0.56 eV (77%) too low, the 5 splittings on the surface 0.29 eV (31%) too low and the 3 recombinations 0.28 eV (22%) too high. In rev-vdW-DF2, 29 differences between them of over 0.2 eV (0.87 on average) were 58% off, and 86% had the right sign. So rev-vdW-DF2 missed our pass mark (0.2 eV and 25%, with differences under 50% off and 85% right in sign). RPBE met it. Trends between faces are barely tested. No measured case had a halogen, a precursor or a large ligand, or was on Mo or a silicide.", "A random 162 steps were searched again on PET-MAD alone, about three times as hard and from another seed. In rev-vdW-DF2 its top was over 0.1 eV lower (about 14% of a typical barrier) in 24, and that much higher in 11. Only 10 of the lower ones were converged saddles that lead to the products, and those were at most 0.5 eV lower.", "As a test of the program alone, VASP made r²SCAN+rVV10 single points on the same structures for 1099 steps of smaller fragments without spin. Its barriers differed from our DFT code's by a mean 0.004 eV (0.6% of their mean size), and by at most 0.03."], "outcome": "The top is a saddle that was converged on DFT's forces, with a negative curvature along its mode. DFT relaxations from its two sides gave the structures before and after it. Those could stop at 0.05 eV/Å, so either may be a shelf and no true minimum.", "top_above_the_reactants_eV": {"rev-vdW-DF2": 0.1, "r²SCAN+rVV10": 0.13, "optB88-vdW": 0.23, "RPBE": 0.46, "range": "0.36 eV, 157% of their mean size (0.13 eV without RPBE)"}, "reaction_energy_eV": {"rev-vdW-DF2": -0.47, "r²SCAN+rVV10": -0.56, "optB88-vdW": -0.41, "RPBE": -0.32, "range": "0.24 eV, 55% of their mean size (0.15 eV without RPBE)", "signs": "agree"}, "rates": {"about": "By transition-state theory, at kT/h over the highest in free energy of the top and the two sides, with no tunnelling, diffusion or count of equivalent paths. Where two fragments meet, a constant is per site, and is to be multiplied by both coverages. The adsorbate's atoms vibrate harmonically on a rigid slab, with imaginary modes and those under 50 cm⁻¹ raised to that, which understates the entropy of what is loosely bound.", "°C": [200, 300, 400], "forward": {"rev-vdW-DF2_zero_point_change_to_the_top_eV": -0.02, "rev-vdW-DF2_prefactor_over_the_top_at_300_°C_per_s": "1.7e+12", "log10_rate_constant_per_s": {"rev-vdW-DF2": [11.4, 11.5, 11.7], "r²SCAN+rVV10": [11.0, 11.2, 11.4], "optB88-vdW": [10.0, 10.4, 10.7], "RPBE": [7.6, 8.4, 9.0], "range": [3.8, 3.1, 2.7], "range_without_RPBE": [1.4, 1.1, 1.0]}}, "backward": {"rev-vdW-DF2_zero_point_change_to_the_top_eV": -0.01, "rev-vdW-DF2_prefactor_over_the_top_at_300_°C_per_s": "2.0e+12", "log10_rate_constant_per_s": {"rev-vdW-DF2": [6.3, 7.4, 8.1], "r²SCAN+rVV10": [5.1, 6.4, 7.3], "optB88-vdW": [5.7, 6.9, 7.7], "RPBE": [4.2, 5.6, 6.6], "range": [2.1, 1.8, 1.5], "range_without_RPBE": [1.2, 1.0, 0.8]}}}, "in_rev-vdW-DF2": {"apart": {"SiCl2I*": "Si to 1 Si", "SiCl2*": "Si to 1 Si and 1 W", "I*": "I to 1 Si"}, "along_the_path": {"before": {"eV_against_the_top_on_the_structures_mesh": -0.01, "parting_Si2–I4_Å": 2.7, "bonded": "Cl to 1 Si; Si to 2 Si and 1 W; I to 1 Si"}, "top": {"eV_against_the_top_on_the_structures_mesh": 0.0, "parting_Si2–I4_Å": 2.96, "bonded": "Cl to 1 Si; Si to 2 Si and 1 W; I to 1 Si"}, "after": {"eV_against_the_top_on_the_structures_mesh": -0.12, "parting_Si2–I4_Å": 3.75, "bonded": "Cl to 1 Si; Si to 2 Si and 1 W; I to 1 Si"}}, "at_the_top": {"bonds_to_the_slab_Å": {"Cl1–Si(s)": [2.71], "Si2–W(s)": [2.45], "Si2–Si(s)": [2.68, 2.9], "I4–Si(s)": [2.62]}, "own_bonds_Å": {"Cl1–Si2": 2.15, "Si2–Cl3": 2.09, "Si2–I4": 2.96}, "bader_charge_e": -0.49, "bader_charges_e": {"Cl1": -0.69, "Si2": 1.31, "Cl3": -0.73, "I4": -0.38}, "work_function_eV": {"clean": 4.63, "with_it": 4.64}, "d_band_centre_of_the_bonded_atoms_when_clean_eV": -0.31, "largest_move_of_a_slab_atom_Å": 0.76, "wavenumbers_cm-1": "13 29 50 61 100 124 133 140 159 229 425 501", "structure_Å": "Cl1 0.00 0.00 2.48; Si2 -0.71 -1.63 1.26; Cl3 0.02 -3.24 2.37; I4 -3.33 -2.04 2.58; Si(s) 0.10 0.91 -0.07; W(s) -1.24 -1.25 -1.10; Si(s) 1.25 -2.08 -0.51; Si(s) -3.18 -2.52 0.01"}}, "doubts": ["Some of these results are doubtful; see the notes after them."], "notes_on_the_results": {"doubts": ["On a rigid slab the saddle has no imaginary mode, so its lowest one is left out of the rates.", "The top moves an atom of the slab by 0.76 Å, so it doesn't simply lie on the face as that was cut."]}, "run_times": ["a search for a fragment's poses with the learned potential PET-MAD (88 atoms): 632 s on 16 vCPUs (Intel Xeon).", "a search for a step's saddles with the learned potential PET-MAD (88 atoms): 1,317 s on 16 vCPUs (Intel Xeon).", "rev-vdW-DF2 search for a saddle and its ends in our DFT code, with the learned potential PET-MAD choosing the steps, 2 runs (88 atoms): 213 to 750 s each on 16 vCPUs (AMD EPYC, Intel Xeon).", "rev-vdW-DF2 relaxation of a slab in our DFT code (84 atoms): 26 s on 16 vCPUs (AMD EPYC).", "rev-vdW-DF2 single point on a slab in our DFT code, with a search for lower electronic states, 3 runs (84 to 88 atoms): 16 to 260 s each on 16 vCPUs (AMD EPYC).", "r²SCAN+rVV10 single point on a slab in our DFT code, with a search for lower electronic states, 2 runs (84 to 88 atoms): 82 to 102 s each on 16 vCPUs (AMD EPYC).", "optB88-vdW single point on a slab in our DFT code, with a search for lower electronic states, 2 runs (84 to 88 atoms): 29 to 34 s each on 16 vCPUs (AMD EPYC).", "RPBE single point on a slab in our DFT code, with a search for lower electronic states, 2 runs (84 to 88 atoms): 19 to 44 s each on 16 vCPUs (AMD EPYC, Intel Xeon).", "searches for saddles and their ends with a learned potential, and not DFT (88 atoms): 22 s on one shared H100.", "rev-vdW-DF2 force constants of an adsorbate by finite differences in our DFT code (88 atoms): 701 s on 16 vCPUs (Intel Xeon)."]}